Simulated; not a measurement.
{"formula": "CsCuMnSe3", "space_group": "P2_1/m", "property": "magnetic ground state among collinear orders", "method": {"name": "r²SCAN+rVV10", "program": "dft", "known_error": "On metals of V to Ni other than oxides and halides in our tests, it told rightly whether a magnet has a net moment or is an antiferromagnet in 82 of 96, made strong magnets' net moments 14% too large on average, and gave moments to 13 of 22 that have no magnetic order. Its competing phases and elements may have used any of our builds. Put on one zero, their energies agreed within 0.13 meV per atom in nine of ten, but about one magnetic run in fifty ended in another state."}, "notes": ["The moments are spins alone, and a site's is that within a sphere whose radius is about 0.4 of its atom's shortest bond.", "A label such as Se1 counts that element's sites, in the structure's order.", "The polarisation is averaged over about 0.1 eV.", "Moments that are too large can reverse the polarisation's sign, as they do in iron.", "In our tests, without rVV10, r²SCAN made most magnetic metals' net moments too large, a few by over half. A weak moment can be several times too large, and even a large one may not be real.", "Without a U, r²SCAN+rVV10 can turn an insulating sulfide or selenide with moments into a metal, as r²SCAN did GaV₄S₈ in our tests, though most such metals had no gap in HSE06 either."], "caution": "Some of these results are doubtful; see the notes after them.", "structure": {"cell": {"a": 8.956, "b": 3.807, "c": 9.828, "beta": 115.5}, "sites": [["Cs", "2e", 0.2384, 0.25, 0.2686], ["Cu", "2e", 0.0719, 0.25, 0.5948], ["Mn", "2e", 0.6802, 0.25, 0.1484], ["Se", "2e", 0.1347, 0.25, 0.8607], ["Se", "2e", 0.5163, 0.25, 0.8668], ["Se", "2e", 0.773, 0.25, 0.4301]], "relaxed_in": "r²SCAN+rVV10", "starting_structure": "a calculated one from the Alexandria database"}, "values": {"magnetic_order": "ferromagnetic", "kind_of_order_is_decided_in_this_method": false, "net_moment_μB_per_formula_unit": 3.13, "magnetisation_T": 0.24, "site_moments_μB": {"Cu": -0.06, "Mn": 3.51, "Se1": -0.09, "Se2": -0.19, "Se3": -0.07}, "spin_polarisation_at_fermi_level_percent": 78, "list_of_orders": [{"order": "parallel spins", "energy_meV_per_magnetic_atom": 0}, {"order": "spins opposed in none of the Mn–Mn pairs at 3.80 Å, all at 7.08 Å and none at 7.70 Å", "energy_meV_per_magnetic_atom": 5.7}, {"order": "spins opposed in none of the Mn–Mn pairs at 3.80 Å, none at 7.08 Å and all at 7.70 Å", "energy_meV_per_magnetic_atom": 7.5}, {"order": "spins opposed in none of the Mn–Mn pairs at 3.80 Å, all at 7.08 Å and all at 7.70 Å", "energy_meV_per_magnetic_atom": 10.8}]}, "ground_state": {"method": "r²SCAN+rVV10", "program": "dft", "energy_above_hull_meV_per_atom": 33}, "notes_on_the_results": {"notes": ["By their coarse meshes of k-points, the list's energies can be several meV off.", "The magnetic order is undecided, since the lowest states are too close to rank with confidence. One of them has opposed spins and no net moment, and the values are for another.", "This is the lowest state found from ten collinear starts. The list's distances and energies, per Mn, are from rougher runs with fewer k-points, on the structure relaxed from parallel spins. With the two compared states relaxed and with the full k-points, the best other state lies 3.9 meV per Mn higher. The list leaves out further states, from +11.7 up.", "It isn't a half-metal: the minority spin has a gap of 0.60 eV, but the Fermi level lies 0.26 eV below it."]}}